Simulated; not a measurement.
{"formula": "FeNiPt3", "space_group": "C2/c", "property": "plasma frequency and Fermi velocity", "method": {"name": "r²SCAN", "program": "The DFT code and BoltzTraP2 26.3.1", "known_error": "In our tests on 28 metals, its plasma frequencies missed the measured ones by 13% in the median and were mostly too high, most of all in the magnets Fe and FeSn, at 1.7 and 2.6 times the measured."}, "notes": ["The sums over the Fermi surface are at 300 K, without spin–orbit coupling. The plasma frequency is Drude's, unscreened. All electrons are taken to have one mean free path λ, which isn't calculated. Correlations that make electrons heavier are left out.", "These are the figures of the magnetic order that is given, and can change much with that order.", "The remaining notes are on the crystal's structure and ground state.", "r²SCAN puts the magnetic metals Cr, Fe and Co too low in energy beside many of their compounds, so one that has been made can seem unstable, most of all where that element is among its competing phases.", "r²SCAN can give a metal moments that are too large, or that the real one lacks, and can choose the wrong order."], "caution": "Some of these results are doubtful; see the notes after them.", "structure": {"cell": {"a": 4.592, "b": 13.866, "c": 4.573, "beta": 106.62}, "sites": [["Fe", "4e", 0, 0.152, 0.25], ["Ni", "4e", 0, 0.3502, 0.25], ["Pt", "4e", 0, 0.5551, 0.25], ["Pt", "4e", 0, 0.7477, 0.25], ["Pt", "4e", 0, 0.9422, 0.25]], "relaxed_in": "r²SCAN", "starting_structure": "a calculated one from the Alexandria database"}, "values": {"plasma_frequency_eV": 4.87, "rms_fermi_velocity_1e5_m_per_s": 3.99, "resistivity_times_mean_free_path_1e-16_ohm_m2": 11.5, "lowest_plasma_frequency_eV": 4.16, "highest_plasma_frequency_eV": 5.54, "resistivity_times_mean_free_path_along_best_axis_1e-16_ohm_m2": 9.04, "resistivity_times_mean_free_path_along_worst_axis_1e-16_ohm_m2": 14.6, "spin_polarisation_of_current_percent": 60}, "ground_state": {"method": "r²SCAN", "program": "dft", "energy_above_hull_meV_per_atom": 52, "magnetic_order": "ferromagnetic"}, "notes_on_the_results": {"notes": ["The plasma frequency is 5.54 eV at 5° from [101], 4.81 at 5° from [10−1] and 4.16 along b, with a root mean square of 4.87.", "The resistivity times λ is 9.04 × 10⁻¹⁶ Ω m² at 8° from [101], 12.1 at 8° from [10−1] and 14.6 along b, with a harmonic mean of 11.5.", "The mean plasma frequency is 4.36 eV for the majority spin and 2.17 eV for the minority spin, which add in squares. In these sums the two spins have 0.19 and 0.61 states per eV and atom, with root-mean-square velocities of 7.38 and 2.04 × 10⁵ m/s. With one relaxation time, the current's spin polarisation is 60%, in favour of the majority spin.", "A check of the slopes at some points suggests that the interpolation makes the plasma frequency about 3% too low."]}, "run_times": {"this_property": ["r²SCAN single point with band energies, 44 runs (10 atoms, 675 k-points, spin-polarised): from 39 s (bands at 367 k-points) to 4.5 min (bands at 383 k-points) on 16 vCPUs, summing to 50 min.", "BoltzTraP2, band interpolation and Boltzmann transport, 3 runs (10 atoms): from 16 s (13 bands, 180 irreducible k-points) to 29 s (15 bands, 1,175 irreducible k-points) on 4 vCPUs (AMD EPYC), summing to 65 s.", "BoltzTraP2, band interpolation and Boltzmann transport, 2 runs (10 atoms): 63 s (15 bands, 3,306 irreducible k-points) and 4.3 min (16 bands, 9,192 irreducible k-points) on 32 vCPUs.", "Together these used 16 vCPU-hours."]}}